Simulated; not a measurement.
{"formula": "PdSe2O5", "space_group": "C2/c", "property": "point defect", "of": {"defect": "interstitial O"}, "method": {"name": "HSE06 supercell at one k-point, with the atoms held where r²SCAN+rVV10 left them after a search in PBEsol, and corrected for its size, with a higher spin's energy counted from its closed shell's by a second code", "program": "VASP 6.6.1, with our DFT code for the band gap and the permittivities, our DFT code for the energy of a higher spin against its closed shell, and pydefect 0.10.1 for the correction", "known_error": "This sort of defect wasn't checked systematically, but donors' levels deeper than 0.1 eV were 0.3 eV from measured ones on average, and anion vacancies' 0.5 eV. None of those checks against measurement had a state whose energy was counted from its closed shell's by a second code, as one is here."}, "notes": ["Charges from 0 to −2 were calculated, in a supercell of 80 atoms whose images lie 10.4 Å apart. There, at one mean-value k-point, away from Γ, VASP relaxed eleven defect structures with PBEsol, and then, with r²SCAN+rVV10, the best at each charge that the defect held. A relaxation stops, often at its first step in the second functional, once it is predicted to gain under 4 meV more in the first or 8 meV in the second, and that gain is counted. One that runs out of steps may have up to 50 meV left. The size correction (after Kumagai and Oba) uses a static permittivity of 5.7 to 8.3 by axis.", "In such a compound of Pd, HSE06's gap may be too wide as well as too narrow, and the levels' depths err with it.", "The remaining notes are on the crystal's structure and ground state.", "In our tests on compounds of Rh, Ir, Pd, Pt or Au with oxygen or a halogen, the gap in r²SCAN+rVV10 was typically 30 to 50% narrower than HSE06's, which may itself be too wide."], "caution": "Some of these results are doubtful; see the notes after them.", "structure": {"cell": {"a": 12.172, "b": 5.598, "c": 7.065, "beta": 107.59}, "sites": [["Pd", "4a", 0, 0, 0], ["Se", "8f", 0.1397, 0.4115, 0.3208], ["O", "4e", 0, 0.5509, 0.25], ["O", "8f", 0.1296, 0.2299, 0.1266], ["O", "8f", 0.1292, 0.2314, 0.5076]], "relaxed_in": "r²SCAN+rVV10", "starting_structure": "a measured one from the Crystallography Open Database"}, "values": {"host_band_gap_eV": 2.85, "stable_charges": [0, -1, -2], "further_charges_may_be_stable": true, "transition_levels": [{"charges": "0/-1", "above_valence_band_eV": 0.93, "below_conduction_band_eV": 1.93}, {"charges": "-1/-2", "above_valence_band_eV": null, "below_conduction_band_eV": null}]}, "ground_state": {"method": "r²SCAN+rVV10", "program": "our DFT code", "energy_above_hull_meV_per_atom": 0, "magnetic_order": "none"}, "notes_on_the_results": {"notes": ["VASP then ran HSE06 on four of the defect's structures and on the perfect cell, with the atoms held. Those are the states that were stable in r²SCAN or might become so, and the hybrid hasn't tested any other charge. The valence-band top is the perfect cell's highest level, moved by r²SCAN's step from its k-point to the true top, and the gap of 2.9 eV is HSE06's by our DFT code.", "As the Fermi level rises through the gap, the defect's charge goes from 0 to −1, then −2. (0/−1) lies 0.93 eV above the valence-band top and 1.93 eV below the conduction-band bottom. No positive state was found to be stable in the gap.", "At a charge of −2, it has 1 Se at 1.71 Å and 1 Pd at 2.00 Å, and one O atom has moved 1.1 Å away from it. At a charge of −1, with one unpaired electron and 51% of the atoms' spin on one Pd, it has 1 Se at 1.78 Å and 2 Pd at 1.99 to 2.35 Å, and 2 O atoms have moved 0.9 to 1.1 Å away from it. At a charge of 0, with two unpaired electrons and 66% of the atoms' spin on one O and one Pd, it has 1 Se at 1.76 Å and 1 Pd at 1.98 Å, and one O atom has moved 1.1 Å away from it.", "Where a closed shell's last filled and first empty orbitals lay close in energy and were at least partly localised, our DFT code relaxed it in r²SCAN+rVV10 both without spin and as a triplet. For the charge of 0, where they lay 0.14 eV apart, the triplet was then relaxed in VASP too, and there it lies 0.92 eV higher than the closed shell once the spread carriers have moved with the band edges (0.05 eV lower before). So the spin at 0 is unsure in r²SCAN+rVV10. Our DFT code then ran HSE06 on both spins, each held at its own structure in r²SCAN+rVV10. The higher spin's energy is VASP's for the closed shell plus our DFT code's difference, and its atoms' spins are our DFT code's, by Hirshfeld's partition. In HSE06 the triplet at 0 is 0.50 eV lower than the closed shell, and takes its place. At the closed shell's structure instead, the triplet lies 0.09 eV lower than the closed shell. No state with opposed spins and no net moment was sought.", "At a charge of 0, HSE06 leaves a force of 0.9 eV/Å, net of any in the perfect cell, on an atom, so that state might gain up to some tenths of an eV by relaxing.", "No run was made at a positive charge, since the search stops where PBEsol shows no level of the defect's own for more holes, so such a state isn't ruled out.", "Each charge's spin was chosen at a k-point that splits degenerate levels, and in PBEsol unless another came close there or a triplet was run as above, so a higher one may be the true one. Only its likeliest places were calculated, so a lower one may have been missed. Only the nearest neighbours are listed, so longer bonds may be left out.", "At one or more charges, the potentials at the distant atoms, on which the correction for the supercell's size is aligned, disagree among themselves. So that correction is unusually uncertain there, and the values that it's likeliest to spoil aren't given."]}, "run_times": {"this_property": ["Our DFT code, r²SCAN single point, 2 runs (16 atoms): 14 s (48 k-points) and 14 s (200 k-points) on 4 vCPUs.", "Our DFT code, r²SCAN single point with band energies (16 atoms, 48 k-points, bands at 88 k-points): 10 s on 16 vCPUs (AMD EPYC).", "Our DFT code, r²SCAN single point with band energies, 2 runs (16 atoms): 13 s (48 k-points, bands at 26 k-points) and 14 s (108 k-points, bands at 4 k-points) on 4 vCPUs.", "Our DFT code, HSE06 single point with band energies (16 atoms, 75 k-points, bands at 2 k-points): 1.8 min on 16 vCPUs (AMD EPYC).", "Our DFT code, r²SCAN DFPT Γ-point phonons, permittivity and Born charges with their ground state (16 atoms, 120 k-points, further k-points of its own for the field's response): 1.9 min on 16 vCPUs (AMD EPYC).", "pydefect, finite-size charge corrections, 13 runs: 2 to 6 s each on 4 vCPUs (AMD EPYC), summing to 42 s.", "Our DFT code, r²SCAN+rVV10 relaxation of a supercell's atoms, to compare its spins, 2 runs (81 atoms, 1 k-point): 2.9 min (4 steps) and 36 min (spin-polarised, 10 steps) on 4 vCPUs (Intel Xeon).", "Our DFT code, HSE06 single point of a supercell, to compare its spins, 3 runs (81 atoms, 1 k-point): from 12 min to 44 min (spin-polarised) on 4 vCPUs (Intel Xeon), summing to 76 min.", "Its runs, timed or not, include those on the perfect crystal, and the semilocal search for the defect's structures."]}}